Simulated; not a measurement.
{"formula": "RaCuP2O7", "space_group": "P-1", "property": "electric field gradients and quadrupole couplings", "method": {"name": "r²SCAN+U (U = 3 eV on Cu)", "program": "dft", "known_error": "In our tests on 74 crystals, none a known magnet or with a U, 83 quadrupole couplings lay typically 10% from the measured ones, but small ones can be far off, and in four salts with nearly degenerate d orbitals Fe's Mössbauer splittings were mostly 1.6 to 3 times too large."}, "notes": ["The gradients are for atoms at rest. Vzz is the tensor's principal value of largest size. A coupling is the size of eQVzz/h, for the isotope's tabulated quadrupole moment Q (Stone, IAEA, INDC(NDS)-0833, 2021). A site's number counts its element's sites in the structure's order.", "We haven't compared a gradient at Ra with measurement, so the known error doesn't cover it.", "The gradients are those of the magnetic state, whose order, uneven filling of the orbitals or slight distortion can give a site a gradient or an asymmetry that the structure's symmetry forbids. Where it makes a site's atoms differ, the largest is given. An NQR line leaves out the hyperfine field of that order, which would split it.", "The values leave out spin–orbit coupling.", "The remaining notes are on the crystal's structure and ground state.", "Nearly all the compounds of Ra from which the hull is built are copies of like elements' compounds, so a missing competing phase is likelier than usual.", "In our tests on ten oxides and oxychlorides of divalent Cu, the gap in r²SCAN with a U missed measured ones by 0.4 eV on average, and was from 1.0 too narrow to 0.4 too wide.", "r²SCAN+U can choose the wrong magnetic order, or give one to a crystal that really has none."], "caution": "The crystal's structure or ground state is in some doubt; see the notes after the results.", "structure": {"cell": {"a": 5.247, "b": 7.544, "c": 7.763, "alpha": 102.78, "beta": 90.96, "gamma": 95.61}, "sites": [["Ra", "2i", 0.1998, 0.2757, 0.4267], ["Cu", "2i", 0.1821, 0.139, 0.9027], ["P", "2i", 0.2902, 0.696, 0.9033], ["P", "2i", 0.3051, 0.7648, 0.2751], ["O", "2i", 0.081, 0.8838, 0.2888], ["O", "2i", 0.0926, 0.8376, 0.919], ["O", "2i", 0.2265, 0.5381, 0.7505], ["O", "2i", 0.2709, 0.624, 0.0851], ["O", "2i", 0.2929, 0.6545, 0.4152], ["O", "2i", 0.4363, 0.1205, 0.718], ["O", "2i", 0.4364, 0.2122, 0.0963]], "relaxed_in": "r²SCAN+U (U = 3 eV on Cu)", "starting_structure": "a guess, made by putting other elements into another crystal's structure, with its cell estimated from like compounds, by learned potentials and a fit to DFT's volumes"}, "values": {"sites": {"Ra": {"Vzz_1e21_V_per_m2": -18.5, "asymmetry": 0.26}, "Cu": {"Vzz_1e21_V_per_m2": -18.3, "asymmetry": 0.06, "Vzz_axis": "along b", "isotope": "63Cu", "quadrupole_coupling_size_MHz": 97.4, "highest_NQR_line_MHz": 48.7}, "P1": {"Vzz_1e21_V_per_m2": 5.88, "asymmetry": 0.6}, "P2": {"Vzz_1e21_V_per_m2": 5.33, "asymmetry": 0.36}, "O1": {"Vzz_1e21_V_per_m2": 8.91, "asymmetry": 0.58, "isotope": "17O", "quadrupole_coupling_size_MHz": 5.52, "highest_NQR_line_MHz": 1.56}, "O2": {"Vzz_1e21_V_per_m2": 8.68, "asymmetry": 0.74, "isotope": "17O", "quadrupole_coupling_size_MHz": 5.37, "highest_NQR_line_MHz": 1.48}, "O3": {"Vzz_1e21_V_per_m2": 7.88, "asymmetry": 0.27, "isotope": "17O", "quadrupole_coupling_size_MHz": 4.88, "highest_NQR_line_MHz": 1.44}, "O4": {"Vzz_1e21_V_per_m2": 12.0, "asymmetry": 0.68, "isotope": "17O", "quadrupole_coupling_size_MHz": 7.45, "highest_NQR_line_MHz": 2.08}, "O5": {"Vzz_1e21_V_per_m2": 7.84, "asymmetry": 0.17, "isotope": "17O", "quadrupole_coupling_size_MHz": 4.85, "highest_NQR_line_MHz": 1.45}, "O6": {"Vzz_1e21_V_per_m2": 9.02, "asymmetry": 0.55, "isotope": "17O", "quadrupole_coupling_size_MHz": 5.58, "highest_NQR_line_MHz": 1.59}, "O7": {"Vzz_1e21_V_per_m2": 9.59, "asymmetry": 0.51, "isotope": "17O", "quadrupole_coupling_size_MHz": 5.94, "highest_NQR_line_MHz": 1.7}}}, "ground_state": {"method": "r²SCAN+U", "program": "dft", "energy_above_hull_meV_per_atom": 0, "magnetic_order": "antiferromagnetic"}, "notes_on_the_results": {"notes": ["By Löwdin's projections, Cu's d orbitals hold 9.22 electrons, and dxy + dx²−y² − (dxz + dyz)/2 − dz² is −0.71, with z along the axis of Vzz. These counts move charge from anions to cations, so they compare only between sites with like neighbours, and to about 0.03 electron. A positive imbalance makes Vzz more positive, but uneven p orbitals, which aren't counted, often outweigh it.", "The remaining notes are on the crystal's structure and ground state.", "The electrons with a U may settle in several states, and this is the lowest that a search found in this cell."]}, "run_times": {"this_property": ["r²SCAN+U single point with electric field gradients (44 atoms, 72 k-points, spin-polarised): 3.6 min on 16 vCPUs (Intel Xeon).", "r²SCAN+U single point (44 atoms, 72 k-points, spin-polarised): 3.4 min on 16 vCPUs (Intel Xeon).", "Together these used 1.9 vCPU-hours."]}}